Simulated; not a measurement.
{"formula": "ZnS", "space_group": "P6_3mc", "property": "the elastic constants, and the bulk, shear and Young's moduli", "method": {"name": "small strains, starting from the crystal as relaxed in RPBE", "program": "our DFT code", "run_in": "RPBE", "as_run": ["Our DFT code strained the relaxed crystal, in RPBE."], "in_general": "The cell is strained slightly along each independent direction, its atoms are relaxed, and the elastic constants are read from the stresses, in the ground state's own method and magnetic order. The moduli are Hill's means for a dense polycrystal at 0 K. They say how a perfect crystal gives at first, and nothing of when it yields or breaks. Our DFT code, VASP or ABINIT gives the forces and stresses, and our own scripts fit the constants to them. Outside our DFT code they also relax the atoms, and they correct VASP's stress for its cutoff."}, "notes": ["Our DFT code strained the relaxed crystal, in RPBE."], "values": {"bulk_modulus_in_GPa": 62, "shear_modulus_in_GPa": 31, "Young's_modulus_in_GPa": 81}, "structure": {"cell": {"a": 3.895, "c": 6.379}, "sites": [["Zn", "2b", "1/3", "2/3", 0], ["S", "2b", "1/3", "2/3", 0.3751]], "relaxed_in": "RPBE", "starting_structure": "a measured one from the Crystallography Open Database"}, "notes_on_the_results": {"notes": ["Elastic constants in GPa (atoms relaxed under strains of about 1%, x along a and y in the plane of a and b): C₁₁ = 106, C₁₂ = 44.5, C₁₃ = 32.8, C₃₃ = 123, C₄₄ = 26.9.", "A polycrystal, by Hill's mean: bulk modulus 61.8 GPa, shear modulus 31.5 GPa, Young's modulus 80.7 GPa, Poisson's ratio 0.28."]}, "run_times": {"this_calculation": ["Our DFT code, RPBE relaxation in a fixed cell for the elastic constants, 4 runs (4 atoms, 320 k-points, 3 steps): 13 to 36 s each on 4 vCPUs (Intel Xeon), summing to 82 s."]}}